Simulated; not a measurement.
{"formula": "Li4GeO4", "space_group": "Cmcm", "property": "point defect", "of": {"defect": "Ge vacancy"}, "method": {"name": "HSE06 supercell at one k-point, with the atoms held where r²SCAN left them after a search in PBEsol, and corrected for its size", "program": "VASP 6.6.1, with our DFT code for the band gap and the permittivities, and pydefect 0.10.1 for the correction"}, "notes": ["Charges from +4 to −4 were calculated, in a supercell of 72 atoms whose images lie 9.5 Å apart. There, at one mean-value k-point, away from Γ, VASP relaxed 68 defect structures with PBEsol, and then, with r²SCAN, the best at each charge that the defect held. A relaxation stops, often at its first step in the second functional, once it is predicted to gain under 4 meV more in the first or 8 meV in the second, and that gain is counted. One that runs out of steps may have up to 50 meV left. The size correction (after Kumagai and Oba) uses a static permittivity of 6.5 to 7.4 by axis.", "At a charge of −2 or above, the vacancy's holes can bond the anions around it in many ways. So further starting structures brought those anions together, or moved one towards the empty site. The most promising new structures, if any, were also relaxed in r²SCAN, and count where it finds them clearly lower. A still lower one isn't ruled out.", "The remaining notes are on the crystal's structure and ground state.", "The gap in r²SCAN is typically 20 to 30% too narrow, by our tests."], "caution": "Some of these results are doubtful; see the notes after them.", "structure": {"cell": {"a": 7.754, "b": 7.307, "c": 6.038}, "sites": [["Li", "8e", 0.1612, 0, 0], ["Li", "8g", 0.1474, 0.2721, 0.25], ["Ge", "4c", 0, 0.6601, 0.25], ["O", "8f", 0, 0.2042, 0.5067], ["O", "8g", 0.1951, 0.5366, 0.25]], "relaxed_in": "r²SCAN", "starting_structure": "a measured one from the Crystallography Open Database"}, "values": {"host_band_gap_eV": 6.19, "stable_charges": [2, 0, -1, -2, -4], "further_charges_may_be_stable": true, "transition_levels": [{"charges": "+2/0", "above_valence_band_eV": 1.84, "below_conduction_band_eV": 4.35}, {"charges": "0/-1", "above_valence_band_eV": 2.48, "below_conduction_band_eV": 3.71}, {"charges": "-1/-2", "above_valence_band_eV": 3.22, "below_conduction_band_eV": 2.97}, {"charges": "-2/-4", "above_valence_band_eV": 4.42, "below_conduction_band_eV": 1.77}]}, "ground_state": {"method": "r²SCAN", "program": "our DFT code", "energy_above_hull_meV_per_atom": 0, "magnetic_order": "none"}, "notes_on_the_results": {"notes": ["VASP then ran HSE06 on eight of the defect's structures and on the perfect cell, with the atoms held. Those are the states that were stable in r²SCAN or might become so, and the hybrid hasn't tested any other charge. The valence-band top is the perfect cell's highest level, moved by r²SCAN's step from its k-point to the true top, and the gap of 6.2 eV is HSE06's by our DFT code.", "As the Fermi level rises through the gap, the defect's charge goes from +2 to 0, then −1, then −2, then −4. (+2/0) lies 1.84 eV above the valence-band top and 4.35 eV below the conduction-band bottom. It takes more than one electron at once (negative U), and there the charge +1 lies 0.11 eV higher. (0/−1) lies 2.48 eV above the valence-band top and 3.71 eV below the conduction-band bottom. (−1/−2) lies 3.22 eV above the valence-band top and 2.97 eV below the conduction-band bottom. (−2/−4) lies 4.42 eV above the valence-band top and 1.77 eV below the conduction-band bottom. It takes more than one electron at once, but there the charge −3 lies 0.04 eV higher, so near that a negative U isn't shown.", "Counting from the valence-band top, the study from r²SCAN's energies, in the same gap, has (+3/+2) at 0.08 eV; (+2/+1) at 1.64 eV; (+1/0) at 1.81 eV; (0/−1) at 2.13 eV; (−1/−2) at 3.40 eV; (−2/−3) at 3.99 eV; (−3/−4) at 4.60 eV.", "At a charge of −4, one Li atom nearby moves 1.9 Å towards the site, and then has 3 O at 1.78 to 1.96 Å and 1 Li at 2.01 Å, while 3 other Li atoms move 1.2 to 1.8 Å towards the site. At a charge of −2, one Li atom nearby moves 2.4 Å, into the empty site, and then has 4 O at 1.77 to 2.01 Å, while one other Li atom moves 1.5 Å towards the site, and two O have formed a bond of 1.52 Å. At a charge of −1, with one unpaired electron and 80% of the atoms' spin on two O, one Li atom nearby moves 3.0 Å, into the empty site, and then has 3 O at 1.71 to 1.86 Å, and two O have formed a bond of 1.42 Å. At a charge of 0, one Li atom nearby moves 2.8 Å, into the empty site, and then has 3 O at 1.72 to 1.95 Å, and 3 atoms have between them formed 2 O–O bonds of 1.45 to 1.50 Å. At a charge of +2, one O atom nearby moves 1.6 Å, into the empty site, and then has 2 O at 1.43 to 1.48 Å, while one other O atom moves 1.5 Å towards the site, and 4 atoms have between them formed 3 O–O bonds of 1.43 to 1.48 Å.", "At a charge of +3, HSE06 leaves a force of 1.1 eV/Å, net of any in the perfect cell, on an atom of a localised state that misses being stable by 0.28 eV, so that state might gain up to some tenths of an eV by relaxing.", "At a charge of −2, −1 and 0 it has in effect become Li on Ge's site beside a vacancy of Li. No barrier to that change was calculated, so a plain vacancy may persist, with other levels. Only the nearest neighbours are listed, so longer bonds may be left out.", "The study in r²SCAN has these doubts, which the hybrid hasn't tested. With the Fermi level at the conduction-band bottom, Li on Ge's site and a distant vacancy of Li together cost 1.6 eV less, so there this vacancy may turn into such a pair.", "In r²SCAN another spin lay about as low at a charge of −2. The hybrid wasn't run with that spin, so such a charge may be more stable than it seems here.", "HSE06 often makes so wide a gap too narrow, by a few tenths of an eV or, in the widest, by over 2 eV, so levels may lie further from one edge or both than is given, and one just inside the true gap may be missed.", "The remaining notes are on the crystal's structure and ground state.", "Learned potentials relaxed some other structures of this formula and put them higher, and DFT didn't calculate them, so one may still be lower."], "on_the_method": {"known_error": "This sort of defect wasn't checked systematically, but donors' levels deeper than 0.1 eV were 0.3 eV from measured ones on average, and anion vacancies' 0.5 eV."}}, "run_times": {"this_property": ["Our DFT code, r²SCAN single point (18 atoms, 60 k-points): 8 s on 4 vCPUs (Intel Xeon 6975P-C).", "Our DFT code, HSE06 single point (18 atoms, 32 k-points): 9 s on 16 vCPUs (AMD EPYC 9R45).", "Our DFT code, r²SCAN single point with band energies (18 atoms, 108 k-points, bands at 4 k-points): 9 s on 4 vCPUs (Intel Xeon 6975P-C).", "Our DFT code, r²SCAN DFPT Γ-point phonons, permittivity and Born charges with their ground state (18 atoms, 60 k-points, further k-points of its own for the field's response): 24 s on 16 vCPUs (AMD EPYC).", "pydefect, finite-size charge corrections, 70 runs: 2 to 4 s each on 4 vCPUs, summing to 3.5 min.", "Its runs, timed or not, include those on the perfect crystal, and the semilocal search for the defect's structures."]}}